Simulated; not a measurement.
{"material": "amorphous Al₀.₈Zr₀.₂O₁.₃₇N₀.₁₅ on GaN", "family": "amorphous insulators on GaN and silicon carbide", "design": {"channel": "GaN", "host": "Al", "guest": "Zr", "share": 0.2, "nitrogen": 0.1}, "what": "one periodic stack of amorphous Al₀.₈Zr₀.₂O₁.₃₇N₀.₁₅ and GaN(0001), with two interfaces", "formula": "Al40Ga120Zr10H18N128O77", "method": "Quenched from the melt with the learned potential PET-MAD, and partly relaxed in r²SCAN with the channel's inner planes held. The barriers use this stack's line-up, HSE06 edges for the channel, and dielectric-dependent PBE0 edges for the vibrating glass. The channel is two mirrored halves, whose backs are capped with hydrogen and face each other across a gap.", "check_against_measurements": {"summary": "Barriers for holes were compared with 18 photoemission values from three groups, mostly of simple oxides on GaN. A change of insulator within one group's values was 0.63 eV off, against 1.03 eV for predicting no change, but among the metal oxides alone it was hardly better than predicting no change. Barriers for electrons failed the same check (1.6 eV off, no better than no change), and oxynitrides, the interface's own dipole and the other properties are unchecked.", "properties": {"barrier for holes": {"bar": "missed, with an error in a change of 0.63 eV, where 0.5 was allowed and predicting no change gives 1.03", "least_change_taken_as_resolved": "0.65 eV"}}, "failed": {"barrier for electrons": "an error in a change of 1.63 eV, against a bar of 0.50 and 1.60 for predicting no change"}}, "caveats": ["The hybrid's gaps of these glasses can miss those of real films by about 2 eV either way. Silica's is 9.9 eV against a measured 8.9 (Afanas'ev and Stesmans, 2000), and MgO's barriers on GaN are 2.3 eV for holes and 0.1 for electrons, against a measured 1.2 and 2.8 (Supardan and colleagues, 2019)."], "caution": "Some of these results are doubtful; see the notes after them.", "against_photoemission": "This very pair wasn't compared. In the check's Al₂O₃ on GaN, the insulator's conduction edge over the channel's valence edge is 0.13 eV above the median of 3 series of measurements (whose values span 0.8 eV), and the barrier for holes is within 0.1 eV of the median of 2 series of measurements (whose values span 0.8 eV). Nitrogen moves the valence edge, and this design may miss by another amount.", "quench_ps": 13.8, "barriers_ev": {"electrons": 2.154, "holes": 0.839}, "r2scan_gap_at_one_k_point_ev": 1.376, "largest_force_left_ev_angstrom": 0.138, "structure_from_learned_potential": {"lattice_angstrom": [[9.567, 5.524, 0.0], [-9.567, 5.524, 0.0], [0.0, 0.0, 45.441]], "sites_fractional": [["Ga", 0.0028, 0.5018, 0.6172], ["Ga", 0.1589, 0.8331, 0.6198], ["Ga", 0.0007, 0.0087, 0.6192], ["Ga", 0.1743, 0.3349, 0.6176], ["Ga", 0.3423, 0.671, 0.6178], ["Ga", 0.3388, 0.1664, 0.6204], ["Ga", 0.5017, 0.5036, 0.6193], ["Ga", 0.6688, 0.8393, 0.6153], ["Ga", 0.4968, 0.9972, 0.6156], ["Ga", 0.6675, 0.3422, 0.618], ["Ga", 0.8364, 0.6713, 0.6099], ["Ga", 0.8328, 0.1752, 0.6168], ["N", 0.1711, 0.6708, 0.6052], ["N", 0.3271, 0.9962, 0.6038], ["N", 0.171, 0.1671, 0.6045], ["N", 0.3374, 0.5034, 0.6033], ["N", 0.5024, 0.8349, 0.6017], ["N", 0.5012, 0.3387, 0.6038], ["N", 0.6678, 0.6701, 0.6031], ["N", 0.8351, 0.0076, 0.6033], ["N", 0.6636, 0.172, 0.6036], ["N", 0.8382, 0.5049, 0.6023], ["N", 0.999, 0.8424, 0.6029], ["N", 0.0056, 0.3355, 0.6034], ["Ga", 0.1678, 0.6679, 0.5612], ["Ga", 0.3318, 0.9999, 0.5609], ["Ga", 0.1678, 0.1667, 0.5612], ["Ga", 0.3339, 0.5004, 0.5605], ["Ga", 0.4996, 0.8333, 0.5594], ["Ga", 0.4996, 0.3337, 0.561], ["Ga", 0.6647, 0.6663, 0.5595], ["Ga", 0.8344, 0.0014, 0.5603], ["Ga", 0.6661, 0.1674, 0.5604], ["Ga", 0.8337, 0.4987, 0.5592], ["Ga", 0.0021, 0.8367, 0.5596], ["Ga", 0.0013, 0.3333, 0.5604], ["N", 0.0, 0.5, 0.5462], ["N", 0.1667, 0.8333, 0.5462], ["N", 0.0, 0.0, 0.5462], ["N", 0.1667, 0.3333, 0.5462], ["N", 0.3333, 0.6667, 0.5462], ["N", 0.3333, 0.1667, 0.5462], ["N", 0.5, 0.5, 0.5462], ["N", 0.6667, 0.8333, 0.5462], ["N", 0.5, 0.0, 0.5462], ["N", 0.6667, 0.3333, 0.5462], ["N", 0.8333, 0.6667, 0.5462], ["N", 0.8333, 0.1667, 0.5462], ["Ga", 0.0, 0.5, 0.5031], ["Ga", 0.1667, 0.8333, 0.5031], ["Ga", 0.0, 0.0, 0.5031], ["Ga", 0.1667, 0.3333, 0.5031], ["Ga", 0.3333, 0.6667, 0.5031], ["Ga", 0.3333, 0.1667, 0.5031], ["Ga", 0.5, 0.5, 0.5031], ["Ga", 0.6667, 0.8333, 0.5031], ["Ga", 0.5, 0.0, 0.5031], ["Ga", 0.6667, 0.3333, 0.5031], ["Ga", 0.8333, 0.6667, 0.5031], ["Ga", 0.8333, 0.1667, 0.5031], ["N", 0.1667, 0.6667, 0.4891], ["N", 0.3333, 1.0, 0.4891], ["N", 0.1667, 0.1667, 0.4891], ["N", 0.3333, 0.5, 0.4891], ["N", 0.5, 0.8333, 0.4891], ["N", 0.5, 0.3333, 0.4891], ["N", 0.6667, 0.6667, 0.4891], ["N", 0.8333, 1.0, 0.4891], ["N", 0.6667, 0.1667, 0.4891], ["N", 0.8333, 0.5, 0.4891], ["N", 0.0, 0.8333, 0.4891], ["N", 1.0, 0.3333, 0.4891], ["Ga", 0.1667, 0.6667, 0.446], ["Ga", 0.3333, 1.0, 0.446], ["Ga", 0.1667, 0.1667, 0.446], ["Ga", 0.3333, 0.5, 0.446], ["Ga", 0.5, 0.8333, 0.446], ["Ga", 0.5, 0.3333, 0.446], ["Ga", 0.6667, 0.6667, 0.446], ["Ga", 0.8333, 1.0, 0.446], ["Ga", 0.6667, 0.1667, 0.446], ["Ga", 0.8333, 0.5, 0.446], ["Ga", 0.0, 0.8333, 0.446], ["Ga", 1.0, 0.3333, 0.446], ["N", 0.0, 0.5, 0.4319], ["N", 0.1667, 0.8333, 0.4319], ["N", 0.0, 0.0, 0.4319], ["N", 0.1667, 0.3333, 0.4319], ["N", 0.3333, 0.6667, 0.4319], ["N", 0.3333, 0.1667, 0.4319], ["N", 0.5, 0.5, 0.4319], ["N", 0.6667, 0.8333, 0.4319], ["N", 0.5, 0.0, 0.4319], ["N", 0.6667, 0.3333, 0.4319], ["N", 0.8333, 0.6667, 0.4319], ["N", 0.8333, 0.1667, 0.4319], ["Ga", 0.0, 0.5, 0.3888], ["Ga", 0.1667, 0.8333, 0.3888], ["Ga", 0.0, 0.0, 0.3888], ["Ga", 0.1667, 0.3333, 0.3888], ["Ga", 0.3333, 0.6667, 0.3888], ["Ga", 0.3333, 0.1667, 0.3888], ["Ga", 0.5, 0.5, 0.3888], ["Ga", 0.6667, 0.8333, 0.3888], ["Ga", 0.5, 0.0, 0.3888], ["Ga", 0.6667, 0.3333, 0.3888], ["Ga", 0.8333, 0.6667, 0.3888], ["Ga", 0.8333, 0.1667, 0.3888], ["N", 0.1667, 0.6667, 0.3747], ["N", 0.3333, 1.0, 0.3747], ["N", 0.1667, 0.1667, 0.3747], ["N", 0.3333, 0.5, 0.3747], ["N", 0.5, 0.8333, 0.3747], ["N", 0.5, 0.3333, 0.3747], ["N", 0.6667, 0.6667, 0.3747], ["N", 0.8333, 1.0, 0.3747], ["N", 0.6667, 0.1667, 0.3747], ["N", 0.8333, 0.5, 0.3747], ["N", 0.0, 0.8333, 0.3747], ["N", 1.0, 0.3333, 0.3747], ["H", 0.3333, 1.0, 0.3523], ["H", 0.1667, 0.1667, 0.3523], ["H", 0.3333, 0.5, 0.3523], ["H", 0.5, 0.8333, 0.3523], ["H", 0.6667, 0.6667, 0.3523], ["H", 0.6667, 0.1667, 0.3523], ["H", 0.8333, 0.5, 0.3523], ["H", 0.0, 0.8333, 0.3523], ["H", 1.0, 0.3333, 0.3523], ["Ga", 0.9951, 0.4972, 0.0006], ["Ga", 0.1697, 0.8354, 0.9994], ["Ga", 0.9981, 0.0044, 0.0026], ["Ga", 0.1624, 0.3304, 0.0015], ["Ga", 0.3282, 0.6625, 0.998], ["Ga", 0.338, 0.1729, 0.9974], ["Ga", 0.4991, 0.5008, 0.0012], ["Ga", 0.6598, 0.8298, 0.9996], ["Ga", 0.4951, 0.9995, 0.999], ["Ga", 0.6635, 0.3386, 0.9975], ["Ga", 0.8364, 0.6708, 0.002], ["Ga", 0.8244, 0.1652, 0.9993], ["N", 0.1635, 0.6663, 0.0131], ["N", 0.3323, 0.0025, 0.0131], ["N", 0.1688, 0.1674, 0.0141], ["N", 0.3306, 0.4973, 0.0144], ["N", 0.4941, 0.8317, 0.0135], ["N", 0.5004, 0.3367, 0.0145], ["N", 0.6676, 0.6698, 0.0146], ["N", 0.8264, 0.9982, 0.0139], ["N", 0.6598, 0.168, 0.0131], ["N", 0.8335, 0.5028, 0.0147], ["N", 0.0039, 0.8381, 0.0138], ["N", 0.9938, 0.3295, 0.0148], ["Ga", 0.1666, 0.6666, 0.0566], ["Ga", 0.3337, 0.001, 0.0565], ["Ga", 0.1685, 0.1675, 0.0571], ["Ga", 0.3332, 0.4999, 0.0572], ["Ga", 0.4989, 0.8331, 0.0566], ["Ga", 0.5005, 0.3335, 0.0569], ["Ga", 0.6667, 0.6673, 0.0575], ["Ga", 0.8317, 0.9998, 0.0571], ["Ga", 0.6656, 0.1672, 0.0564], ["Ga", 0.833, 0.4995, 0.0572], ["Ga", 0.0011, 0.8338, 0.0573], ["Ga", 0.999, 0.3326, 0.0573], ["N", 0.0, 0.5, 0.0712], ["N", 0.1667, 0.8333, 0.0712], ["N", 0.0, 0.0, 0.0712], ["N", 0.1667, 0.3333, 0.0712], ["N", 0.3333, 0.6667, 0.0712], ["N", 0.3333, 0.1667, 0.0712], ["N", 0.5, 0.5, 0.0712], ["N", 0.6667, 0.8333, 0.0712], ["N", 0.5, 0.0, 0.0712], ["N", 0.6667, 0.3333, 0.0712], ["N", 0.8333, 0.6667, 0.0712], ["N", 0.8333, 0.1667, 0.0712], ["Ga", 0.0, 0.5, 0.1143], ["Ga", 0.1667, 0.8333, 0.1143], ["Ga", 0.0, 0.0, 0.1143], ["Ga", 0.1667, 0.3333, 0.1143], ["Ga", 0.3333, 0.6667, 0.1143], ["Ga", 0.3333, 0.1667, 0.1143], ["Ga", 0.5, 0.5, 0.1143], ["Ga", 0.6667, 0.8333, 0.1143], ["Ga", 0.5, 0.0, 0.1143], ["Ga", 0.6667, 0.3333, 0.1143], ["Ga", 0.8333, 0.6667, 0.1143], ["Ga", 0.8333, 0.1667, 0.1143], ["N", 0.1667, 0.6667, 0.1284], ["N", 0.3333, 1.0, 0.1284], ["N", 0.1667, 0.1667, 0.1284], ["N", 0.3333, 0.5, 0.1284], ["N", 0.5, 0.8333, 0.1284], ["N", 0.5, 0.3333, 0.1284], ["N", 0.6667, 0.6667, 0.1284], ["N", 0.8333, 1.0, 0.1284], ["N", 0.6667, 0.1667, 0.1284], ["N", 0.8333, 0.5, 0.1284], ["N", 0.0, 0.8333, 0.1284], ["N", 1.0, 0.3333, 0.1284], ["Ga", 0.1667, 0.6667, 0.1715], ["Ga", 0.3333, 1.0, 0.1715], ["Ga", 0.1667, 0.1667, 0.1715], ["Ga", 0.3333, 0.5, 0.1715], ["Ga", 0.5, 0.8333, 0.1715], ["Ga", 0.5, 0.3333, 0.1715], ["Ga", 0.6667, 0.6667, 0.1715], ["Ga", 0.8333, 1.0, 0.1715], ["Ga", 0.6667, 0.1667, 0.1715], ["Ga", 0.8333, 0.5, 0.1715], ["Ga", 0.0, 0.8333, 0.1715], ["Ga", 1.0, 0.3333, 0.1715], ["N", 0.0, 0.5, 0.1856], ["N", 0.1667, 0.8333, 0.1856], ["N", 0.0, 0.0, 0.1856], ["N", 0.1667, 0.3333, 0.1856], ["N", 0.3333, 0.6667, 0.1856], ["N", 0.3333, 0.1667, 0.1856], ["N", 0.5, 0.5, 0.1856], ["N", 0.6667, 0.8333, 0.1856], ["N", 0.5, 0.0, 0.1856], ["N", 0.6667, 0.3333, 0.1856], ["N", 0.8333, 0.6667, 0.1856], ["N", 0.8333, 0.1667, 0.1856], ["Ga", 0.0, 0.5, 0.2286], ["Ga", 0.1667, 0.8333, 0.2286], ["Ga", 0.0, 0.0, 0.2286], ["Ga", 0.1667, 0.3333, 0.2286], ["Ga", 0.3333, 0.6667, 0.2286], ["Ga", 0.3333, 0.1667, 0.2286], ["Ga", 0.5, 0.5, 0.2286], ["Ga", 0.6667, 0.8333, 0.2286], ["Ga", 0.5, 0.0, 0.2286], ["Ga", 0.6667, 0.3333, 0.2286], ["Ga", 0.8333, 0.6667, 0.2286], ["Ga", 0.8333, 0.1667, 0.2286], ["N", 0.1667, 0.6667, 0.2427], ["N", 0.3333, 1.0, 0.2427], ["N", 0.1667, 0.1667, 0.2427], ["N", 0.3333, 0.5, 0.2427], ["N", 0.5, 0.8333, 0.2427], ["N", 0.5, 0.3333, 0.2427], ["N", 0.6667, 0.6667, 0.2427], ["N", 0.8333, 1.0, 0.2427], ["N", 0.6667, 0.1667, 0.2427], ["N", 0.8333, 0.5, 0.2427], ["N", 0.0, 0.8333, 0.2427], ["N", 1.0, 0.3333, 0.2427], ["H", 0.3333, 1.0, 0.2652], ["H", 0.1667, 0.1667, 0.2652], ["H", 0.3333, 0.5, 0.2652], ["H", 0.5, 0.8333, 0.2652], ["H", 0.6667, 0.6667, 0.2652], ["H", 0.6667, 0.1667, 0.2652], ["H", 0.8333, 0.5, 0.2652], ["H", 0.0, 0.8333, 0.2652], ["H", 1.0, 0.3333, 0.2652], ["Al", 0.5577, 0.702, 0.6786], ["Al", 0.2431, 0.3415, 0.7399], ["Al", 0.2922, 0.4294, 0.8957], ["O", 0.6627, 0.7925, 0.7484], ["N", 0.3689, 0.1763, 0.6608], ["O", 0.3866, 0.9691, 0.7031], ["O", 0.4932, 0.1456, 0.7473], ["O", 0.5132, 0.4658, 0.8528], ["O", 0.8501, 0.5116, 0.703], ["O", 0.487, 0.9799, 0.9561], ["N", 0.8094, 0.1521, 0.9566], ["O", 0.3823, 0.6765, 0.6583], ["O", 0.1952, 0.6441, 0.8019], ["Al", 0.3286, 0.9114, 0.9332], ["Al", 0.6501, 0.1671, 0.7334], ["Al", 0.3603, 0.0072, 0.8737], ["Al", 0.3724, 0.2979, 0.8647], ["O", 0.8299, 0.1768, 0.8654], ["O", 0.268, 0.4819, 0.717], ["O", 0.1928, 0.8762, 0.8586], ["Al", 0.6917, 0.539, 0.947], ["O", 0.2038, 0.6865, 0.6896], ["Al", 0.366, 0.6907, 0.8118], ["Zr", 0.7756, 0.4844, 0.8824], ["Al", 0.5972, 0.6183, 0.88], ["O", 0.8513, 0.6965, 0.9601], ["O", 0.066, 0.447, 0.8537], ["O", 0.4748, 0.9696, 0.6555], ["Al", 0.7594, 0.8195, 0.8403], ["O", 0.4333, 0.3576, 0.7071], ["O", 0.8155, 0.1737, 0.6577], ["O", 0.1248, 0.3114, 0.9604], ["O", 0.9749, 0.1703, 0.9077], ["N", 0.6824, 0.6727, 0.806], ["Al", 0.8222, 0.3353, 0.9432], ["Al", 0.8052, 0.0174, 0.6711], ["Al", 0.0783, 0.9058, 0.7512], ["O", 0.2179, 0.3519, 0.6582], ["O", 0.3613, 0.8338, 0.9018], ["O", 0.7045, 0.3874, 0.6573], ["O", 0.4504, 0.5943, 0.9047], ["Al", 0.2995, 0.2711, 0.6812], ["N", 0.3143, 0.6274, 0.9574], ["O", 0.9923, 0.0064, 0.9608], ["O", 0.3853, 0.3824, 0.7641], ["O", 0.6504, 0.2075, 0.6958], ["Al", 0.9935, 0.3766, 0.7434], ["O", 0.1687, 0.8551, 0.957], ["O", 0.6754, 0.8545, 0.6562], ["O", 0.1623, 0.2, 0.7092], ["O", 0.8078, 0.2923, 0.7504], ["Al", 0.3362, 0.9778, 0.7396], ["Al", 0.0151, 0.0428, 0.6986], ["O", 0.3606, 0.7484, 0.8477], ["N", 0.8441, 0.3559, 0.9031], ["O", 0.1032, 0.3301, 0.7625], ["O", 0.9754, 0.0342, 0.6593], ["O", 0.0927, 0.8051, 0.7824], ["O", 0.3927, 0.1618, 0.8499], ["O", 0.9792, 0.3547, 0.704], ["O", 0.5892, 0.1135, 0.8073], ["O", 0.0865, 0.1722, 0.8129], ["Al", 0.4807, 0.294, 0.7567], ["O", 0.9901, 0.4708, 0.6569], ["O", 0.6913, 0.6779, 0.6996], ["O", 0.4986, 0.7748, 0.7865], ["O", 0.3352, 0.5139, 0.8118], ["O", 0.9871, 0.881, 0.7123], ["Zr", 0.1401, 0.666, 0.8512], ["Al", 0.4999, 0.8553, 0.8768], ["Al", 0.5476, 0.2247, 0.8264], ["Zr", 0.6311, 0.4686, 0.6934], ["O", 0.3692, 0.1966, 0.9587], ["O", 0.6456, 0.0217, 0.751], ["Al", 0.671, 0.8081, 0.7862], ["Zr", 0.1695, 0.4861, 0.683], ["Zr", 0.7487, 0.1216, 0.7912], ["O", 0.3588, 0.3129, 0.9034], ["O", 0.9627, 0.6102, 0.8273], ["O", 0.6628, 0.9635, 0.9052], ["N", 0.6916, 0.3783, 0.9571], ["Al", 0.8028, 0.8003, 0.7284], ["O", 0.3387, 0.0493, 0.9103], ["O", 0.6223, 0.8214, 0.9573], ["O", 0.0261, 0.5497, 0.7495], ["O", 0.0774, 0.7976, 0.6568], ["O", 0.9488, 0.8644, 0.8251], ["O", 0.1487, 0.4422, 0.908], ["O", 0.515, 0.3131, 0.7976], ["Al", 0.3855, 0.8227, 0.6834], ["O", 0.5812, 0.2738, 0.8976], ["O", 0.7737, 0.6764, 0.8627], ["Al", 0.9623, 0.0047, 0.8032], ["Zr", 0.5017, 0.4871, 0.806], ["O", 0.5395, 0.5427, 0.9605], ["Al", 0.5188, 0.8356, 0.7458], ["Al", 0.4748, 0.1063, 0.6777], ["O", 0.5344, 0.5416, 0.6592], ["Al", 0.4781, 0.6505, 0.9436], ["N", 0.7778, 0.9645, 0.8087], ["Al", 0.1687, 0.7108, 0.7659], ["Al", 0.8308, 0.0453, 0.8868], ["O", 0.9169, 0.3142, 0.8056], ["Al", 0.0065, 0.857, 0.9477], ["O", 0.841, 0.9968, 0.7075], ["Al", 0.8551, 0.4274, 0.8182], ["O", 0.2391, 0.0592, 0.7505], ["O", 0.1491, 0.8107, 0.7313], ["O", 0.8531, 0.6774, 0.7479], ["O", 0.6727, 0.5581, 0.9092], ["O", 0.2384, 0.3447, 0.8598], ["Al", 0.6864, 0.2071, 0.8773], ["O", 0.942, 0.9236, 0.7683], ["O", 0.0123, 0.8876, 0.9111], ["Zr", 0.8891, 0.6973, 0.7945], ["O", 0.6415, 0.4146, 0.7379], ["Zr", 0.1245, 0.3595, 0.8178], ["Zr", 0.0355, 0.7111, 0.696], ["Al", 0.1508, 0.4788, 0.9462], ["Al", 0.8251, 0.4952, 0.7467], ["Al", 0.4393, 0.2277, 0.9237], ["O", 0.5997, 0.7697, 0.8621], ["O", 0.9923, 0.4665, 0.9592], ["O", 0.5328, 0.0335, 0.8663], ["Al", 0.8329, 0.3452, 0.6788], ["O", 0.8753, 0.9406, 0.868], ["N", 0.7146, 0.3444, 0.8461], ["Al", 0.6466, 0.9856, 0.9434], ["O", 0.3527, 0.8314, 0.7543], ["O", 0.5006, 0.7905, 0.7059], ["Zr", 0.988, 0.8291, 0.8715], ["Al", 0.9805, 0.1539, 0.946], ["O", 0.988, 0.6424, 0.8828], ["O", 0.8033, 0.4845, 0.7866], ["Al", 0.9821, 0.3291, 0.8867]]}, "structure_after_r2scan": {"lattice_angstrom": [[9.567, 5.524, 0.0], [-9.567, 5.524, 0.0], [0.0, 0.0, 45.441]], "sites_fractional": [["Ga", 0.0021, 0.4994, 0.6178], ["Ga", 0.1574, 0.8296, 0.6201], ["Ga", 0.0006, 0.0066, 0.6191], ["Ga", 0.1744, 0.3327, 0.6176], ["Ga", 0.3418, 0.6685, 0.6179], ["Ga", 0.3382, 0.1631, 0.6206], ["Ga", 0.5019, 0.5015, 0.6192], ["Ga", 0.6687, 0.8365, 0.6156], ["Ga", 0.4962, 0.994, 0.6159], ["Ga", 0.6672, 0.3398, 0.6183], ["Ga", 0.8382, 0.6702, 0.6113], ["Ga", 0.8326, 0.1724, 0.6171], ["N", 0.1706, 0.6681, 0.6053], ["N", 0.3268, 0.9931, 0.6038], ["N", 0.1709, 0.1653, 0.6045], ["N", 0.3375, 0.5014, 0.6033], ["N", 0.5025, 0.8324, 0.6018], ["N", 0.501, 0.3363, 0.604], ["N", 0.6691, 0.6684, 0.6033], ["N", 0.8348, 0.0052, 0.6033], ["N", 0.6634, 0.1694, 0.6039], ["N", 0.8381, 0.503, 0.6027], ["N", 0.9998, 0.8413, 0.6029], ["N", 0.0052, 0.3332, 0.6036], ["Ga", 0.1678, 0.6676, 0.5614], ["Ga", 0.3317, 0.9994, 0.5611], ["Ga", 0.1679, 0.1665, 0.5613], ["Ga", 0.3339, 0.5002, 0.5606], ["Ga", 0.4997, 0.8331, 0.5596], ["Ga", 0.4996, 0.3335, 0.5612], ["Ga", 0.6653, 0.6662, 0.5598], ["Ga", 0.8343, 0.0012, 0.5605], ["Ga", 0.666, 0.1671, 0.5607], ["Ga", 0.8338, 0.4989, 0.5596], ["Ga", 0.0019, 0.8364, 0.5598], ["Ga", 0.0013, 0.3331, 0.5606], ["N", 0.0, 0.5, 0.5462], ["N", 0.1667, 0.8333, 0.5462], ["N", 0.0, 0.0, 0.5462], ["N", 0.1667, 0.3333, 0.5462], ["N", 0.3333, 0.6667, 0.5462], ["N", 0.3333, 0.1667, 0.5462], ["N", 0.5, 0.5, 0.5462], ["N", 0.6667, 0.8333, 0.5462], ["N", 0.5, 0.0, 0.5462], ["N", 0.6667, 0.3333, 0.5462], ["N", 0.8333, 0.6667, 0.5462], ["N", 0.8333, 0.1667, 0.5462], ["Ga", 0.0, 0.5, 0.5031], ["Ga", 0.1667, 0.8333, 0.5031], ["Ga", 0.0, 0.0, 0.5031], ["Ga", 0.1667, 0.3333, 0.5031], ["Ga", 0.3333, 0.6667, 0.5031], ["Ga", 0.3333, 0.1667, 0.5031], ["Ga", 0.5, 0.5, 0.5031], ["Ga", 0.6667, 0.8333, 0.5031], ["Ga", 0.5, 0.0, 0.5031], ["Ga", 0.6667, 0.3333, 0.5031], ["Ga", 0.8333, 0.6667, 0.5031], ["Ga", 0.8333, 0.1667, 0.5031], ["N", 0.1667, 0.6667, 0.4891], ["N", 0.3333, 1.0, 0.4891], ["N", 0.1667, 0.1667, 0.4891], ["N", 0.3333, 0.5, 0.4891], ["N", 0.5, 0.8333, 0.4891], ["N", 0.5, 0.3333, 0.4891], ["N", 0.6667, 0.6667, 0.4891], ["N", 0.8333, 1.0, 0.4891], ["N", 0.6667, 0.1667, 0.4891], ["N", 0.8333, 0.5, 0.4891], ["N", 0.0, 0.8333, 0.4891], ["N", 1.0, 0.3333, 0.4891], ["Ga", 0.1667, 0.6667, 0.446], ["Ga", 0.3333, 1.0, 0.446], ["Ga", 0.1667, 0.1667, 0.446], ["Ga", 0.3333, 0.5, 0.446], ["Ga", 0.5, 0.8333, 0.446], ["Ga", 0.5, 0.3333, 0.446], ["Ga", 0.6667, 0.6667, 0.446], ["Ga", 0.8333, 1.0, 0.446], ["Ga", 0.6667, 0.1667, 0.446], ["Ga", 0.8333, 0.5, 0.446], ["Ga", 0.0, 0.8333, 0.446], ["Ga", 1.0, 0.3333, 0.446], ["N", 0.0, 0.5, 0.4319], ["N", 0.1667, 0.8333, 0.4319], ["N", 0.0, 0.0, 0.4319], ["N", 0.1667, 0.3333, 0.4319], ["N", 0.3333, 0.6667, 0.4319], ["N", 0.3333, 0.1667, 0.4319], ["N", 0.5, 0.5, 0.4319], ["N", 0.6667, 0.8333, 0.4319], ["N", 0.5, 0.0, 0.4319], ["N", 0.6667, 0.3333, 0.4319], ["N", 0.8333, 0.6667, 0.4319], ["N", 0.8333, 0.1667, 0.4319], ["Ga", 0.0, 0.5, 0.3888], ["Ga", 0.1667, 0.8333, 0.3888], ["Ga", 0.0, 0.0, 0.3888], ["Ga", 0.1667, 0.3333, 0.3888], ["Ga", 0.3333, 0.6667, 0.3888], ["Ga", 0.3333, 0.1667, 0.3888], ["Ga", 0.5, 0.5, 0.3888], ["Ga", 0.6667, 0.8333, 0.3888], ["Ga", 0.5, 0.0, 0.3888], ["Ga", 0.6667, 0.3333, 0.3888], ["Ga", 0.8333, 0.6667, 0.3888], ["Ga", 0.8333, 0.1667, 0.3888], ["N", 0.1667, 0.6667, 0.3747], ["N", 0.3333, 1.0, 0.3747], ["N", 0.1667, 0.1667, 0.3747], ["N", 0.3333, 0.5, 0.3747], ["N", 0.5, 0.8333, 0.3747], ["N", 0.5, 0.3333, 0.3747], ["N", 0.6667, 0.6667, 0.3747], ["N", 0.8333, 1.0, 0.3747], ["N", 0.6667, 0.1667, 0.3747], ["N", 0.8333, 0.5, 0.3747], ["N", 0.0, 0.8333, 0.3747], ["N", 1.0, 0.3333, 0.3747], ["H", 0.3333, 1.0, 0.3523], ["H", 0.1667, 0.1667, 0.3523], ["H", 0.3333, 0.5, 0.3523], ["H", 0.5, 0.8333, 0.3523], ["H", 0.6667, 0.6667, 0.3523], ["H", 0.6667, 0.1667, 0.3523], ["H", 0.8333, 0.5, 0.3523], ["H", 0.0, 0.8333, 0.3523], ["H", 1.0, 0.3333, 0.3523], ["Ga", 0.9949, 0.4949, 0.0002], ["Ga", 0.1698, 0.8331, 0.9995], ["Ga", 0.9984, 0.0015, 0.0022], ["Ga", 0.1624, 0.3279, 0.0012], ["Ga", 0.3279, 0.6592, 0.9981], ["Ga", 0.3386, 0.1703, 0.9971], ["Ga", 0.4994, 0.4985, 0.0013], ["Ga", 0.6595, 0.827, 0.9994], ["Ga", 0.4951, 0.9972, 0.9989], ["Ga", 0.6645, 0.3361, 0.9978], ["Ga", 0.8362, 0.6684, 0.0018], ["Ga", 0.8249, 0.1625, 0.9993], ["N", 0.1634, 0.664, 0.0131], ["N", 0.3325, 0.0002, 0.0131], ["N", 0.169, 0.165, 0.0138], ["N", 0.3307, 0.4944, 0.0145], ["N", 0.4944, 0.8296, 0.0135], ["N", 0.5004, 0.3342, 0.0144], ["N", 0.668, 0.6679, 0.0146], ["N", 0.827, 0.9955, 0.0138], ["N", 0.6602, 0.1653, 0.0132], ["N", 0.8346, 0.5017, 0.0148], ["N", 0.0038, 0.8357, 0.0138], ["N", 0.9943, 0.3278, 0.0147], ["Ga", 0.1664, 0.6662, 0.0565], ["Ga", 0.3338, 0.0008, 0.0564], ["Ga", 0.1685, 0.1673, 0.0569], ["Ga", 0.3331, 0.4994, 0.0571], ["Ga", 0.4989, 0.833, 0.0565], ["Ga", 0.5003, 0.3332, 0.0568], ["Ga", 0.6668, 0.6672, 0.0574], ["Ga", 0.8317, 0.9995, 0.057], ["Ga", 0.6655, 0.1668, 0.0564], ["Ga", 0.8333, 0.4995, 0.0572], ["Ga", 0.001, 0.8335, 0.0573], ["Ga", 0.999, 0.3325, 0.0572], ["N", 0.0, 0.5, 0.0712], ["N", 0.1667, 0.8333, 0.0712], ["N", 0.0, 0.0, 0.0712], ["N", 0.1667, 0.3333, 0.0712], ["N", 0.3333, 0.6667, 0.0712], ["N", 0.3333, 0.1667, 0.0712], ["N", 0.5, 0.5, 0.0712], ["N", 0.6667, 0.8333, 0.0712], ["N", 0.5, 0.0, 0.0712], ["N", 0.6667, 0.3333, 0.0712], ["N", 0.8333, 0.6667, 0.0712], ["N", 0.8333, 0.1667, 0.0712], ["Ga", 0.0, 0.5, 0.1143], ["Ga", 0.1667, 0.8333, 0.1143], ["Ga", 0.0, 0.0, 0.1143], ["Ga", 0.1667, 0.3333, 0.1143], ["Ga", 0.3333, 0.6667, 0.1143], ["Ga", 0.3333, 0.1667, 0.1143], ["Ga", 0.5, 0.5, 0.1143], ["Ga", 0.6667, 0.8333, 0.1143], ["Ga", 0.5, 0.0, 0.1143], ["Ga", 0.6667, 0.3333, 0.1143], ["Ga", 0.8333, 0.6667, 0.1143], ["Ga", 0.8333, 0.1667, 0.1143], ["N", 0.1667, 0.6667, 0.1284], ["N", 0.3333, 1.0, 0.1284], ["N", 0.1667, 0.1667, 0.1284], ["N", 0.3333, 0.5, 0.1284], ["N", 0.5, 0.8333, 0.1284], ["N", 0.5, 0.3333, 0.1284], ["N", 0.6667, 0.6667, 0.1284], ["N", 0.8333, 1.0, 0.1284], ["N", 0.6667, 0.1667, 0.1284], ["N", 0.8333, 0.5, 0.1284], ["N", 0.0, 0.8333, 0.1284], ["N", 1.0, 0.3333, 0.1284], ["Ga", 0.1667, 0.6667, 0.1715], ["Ga", 0.3333, 1.0, 0.1715], ["Ga", 0.1667, 0.1667, 0.1715], ["Ga", 0.3333, 0.5, 0.1715], ["Ga", 0.5, 0.8333, 0.1715], ["Ga", 0.5, 0.3333, 0.1715], ["Ga", 0.6667, 0.6667, 0.1715], ["Ga", 0.8333, 1.0, 0.1715], ["Ga", 0.6667, 0.1667, 0.1715], ["Ga", 0.8333, 0.5, 0.1715], ["Ga", 0.0, 0.8333, 0.1715], ["Ga", 1.0, 0.3333, 0.1715], ["N", 0.0, 0.5, 0.1856], ["N", 0.1667, 0.8333, 0.1856], ["N", 0.0, 0.0, 0.1856], ["N", 0.1667, 0.3333, 0.1856], ["N", 0.3333, 0.6667, 0.1856], ["N", 0.3333, 0.1667, 0.1856], ["N", 0.5, 0.5, 0.1856], ["N", 0.6667, 0.8333, 0.1856], ["N", 0.5, 0.0, 0.1856], ["N", 0.6667, 0.3333, 0.1856], ["N", 0.8333, 0.6667, 0.1856], ["N", 0.8333, 0.1667, 0.1856], ["Ga", 0.0, 0.5, 0.2286], ["Ga", 0.1667, 0.8333, 0.2286], ["Ga", 0.0, 0.0, 0.2286], ["Ga", 0.1667, 0.3333, 0.2286], ["Ga", 0.3333, 0.6667, 0.2286], ["Ga", 0.3333, 0.1667, 0.2286], ["Ga", 0.5, 0.5, 0.2286], ["Ga", 0.6667, 0.8333, 0.2286], ["Ga", 0.5, 0.0, 0.2286], ["Ga", 0.6667, 0.3333, 0.2286], ["Ga", 0.8333, 0.6667, 0.2286], ["Ga", 0.8333, 0.1667, 0.2286], ["N", 0.1667, 0.6667, 0.2427], ["N", 0.3333, 1.0, 0.2427], ["N", 0.1667, 0.1667, 0.2427], ["N", 0.3333, 0.5, 0.2427], ["N", 0.5, 0.8333, 0.2427], ["N", 0.5, 0.3333, 0.2427], ["N", 0.6667, 0.6667, 0.2427], ["N", 0.8333, 1.0, 0.2427], ["N", 0.6667, 0.1667, 0.2427], ["N", 0.8333, 0.5, 0.2427], ["N", 0.0, 0.8333, 0.2427], ["N", 1.0, 0.3333, 0.2427], ["H", 0.3333, 1.0, 0.2652], ["H", 0.1667, 0.1667, 0.2652], ["H", 0.3333, 0.5, 0.2652], ["H", 0.5, 0.8333, 0.2652], ["H", 0.6667, 0.6667, 0.2652], ["H", 0.6667, 0.1667, 0.2652], ["H", 0.8333, 0.5, 0.2652], ["H", 0.0, 0.8333, 0.2652], ["H", 1.0, 0.3333, 0.2652], ["Al", 0.5568, 0.6964, 0.6787], ["Al", 0.2348, 0.3302, 0.7399], ["Al", 0.2835, 0.4149, 0.8954], ["O", 0.6592, 0.7838, 0.7486], ["N", 0.3627, 0.166, 0.6612], ["O", 0.3827, 0.9599, 0.7033], ["O", 0.4893, 0.1353, 0.7475], ["O", 0.5032, 0.4507, 0.8527], ["O", 0.8448, 0.5017, 0.7035], ["O", 0.4849, 0.9732, 0.9564], ["N", 0.8077, 0.1448, 0.9568], ["O", 0.3785, 0.6705, 0.6584], ["O", 0.1878, 0.6321, 0.8018], ["Al", 0.3259, 0.897, 0.9332], ["Al", 0.646, 0.1583, 0.7335], ["Al", 0.3517, 0.996, 0.8725], ["Al", 0.3604, 0.283, 0.8637], ["O", 0.8231, 0.1633, 0.865], ["O", 0.2591, 0.4716, 0.7175], ["O", 0.1861, 0.8603, 0.8589], ["Al", 0.6898, 0.5317, 0.9469], ["O", 0.1999, 0.6793, 0.6902], ["Al", 0.358, 0.6768, 0.8117], ["Zr", 0.766, 0.4666, 0.8822], ["Al", 0.5885, 0.6021, 0.8799], ["O", 0.85, 0.6918, 0.9599], ["O", 0.0581, 0.4327, 0.8533], ["O", 0.4693, 0.9612, 0.6555], ["Al", 0.7504, 0.8044, 0.8407], ["O", 0.429, 0.3536, 0.7067], ["O", 0.8141, 0.1673, 0.658], ["O", 0.121, 0.3036, 0.9603], ["O", 0.9708, 0.1592, 0.9073], ["N", 0.675, 0.6588, 0.8065], ["Al", 0.8201, 0.328, 0.943], ["Al", 0.8043, 0.0115, 0.6714], ["Al", 0.0755, 0.897, 0.7517], ["O", 0.2156, 0.3463, 0.6583], ["O", 0.3609, 0.8124, 0.9042], ["O", 0.7014, 0.3804, 0.6577], ["O", 0.4428, 0.5766, 0.905], ["Al", 0.2957, 0.2644, 0.6811], ["N", 0.3114, 0.6174, 0.958], ["O", 0.9916, 0.9997, 0.9605], ["O", 0.3762, 0.369, 0.7639], ["O", 0.6462, 0.1975, 0.6958], ["Al", 0.9881, 0.3681, 0.7432], ["O", 0.167, 0.8472, 0.9572], ["O", 0.6737, 0.8495, 0.6565], ["O", 0.1585, 0.1909, 0.7092], ["O", 0.8025, 0.2888, 0.7496], ["Al", 0.3323, 0.9675, 0.7398], ["Al", 0.0132, 0.0327, 0.6985], ["O", 0.3513, 0.7324, 0.8479], ["N", 0.8371, 0.3417, 0.9029], ["O", 0.0951, 0.319, 0.7626], ["O", 0.9735, 0.0268, 0.6594], ["O", 0.0875, 0.7946, 0.7828], ["O", 0.3835, 0.148, 0.8494], ["O", 0.9748, 0.3457, 0.7041], ["O", 0.5802, 0.0959, 0.8076], ["O", 0.0766, 0.1583, 0.813], ["Al", 0.4718, 0.2808, 0.7566], ["O", 0.987, 0.4634, 0.6572], ["O", 0.6892, 0.672, 0.6998], ["O", 0.4909, 0.7605, 0.7865], ["O", 0.327, 0.5005, 0.8117], ["O", 0.9847, 0.8715, 0.7124], ["Zr", 0.1313, 0.6501, 0.8506], ["Al", 0.4909, 0.8393, 0.8771], ["Al", 0.5389, 0.2095, 0.8257], ["Zr", 0.6268, 0.4618, 0.6936], ["O", 0.3704, 0.1885, 0.9585], ["O", 0.6422, 0.0129, 0.751], ["Al", 0.6625, 0.7931, 0.7865], ["Zr", 0.1656, 0.4796, 0.683], ["Zr", 0.7411, 0.1059, 0.7916], ["O", 0.3464, 0.2945, 0.9026], ["O", 0.9524, 0.5951, 0.8271], ["O", 0.6603, 0.9561, 0.9052], ["N", 0.6952, 0.3756, 0.9578], ["Al", 0.8005, 0.793, 0.7287], ["O", 0.3311, 0.0309, 0.9098], ["O", 0.6185, 0.8141, 0.9575], ["O", 0.0213, 0.5405, 0.7497], ["O", 0.0661, 0.7809, 0.6564], ["O", 0.9411, 0.8504, 0.8251], ["O", 0.1421, 0.4305, 0.9079], ["O", 0.5047, 0.2979, 0.7975], ["Al", 0.3813, 0.814, 0.6835], ["O", 0.5739, 0.2574, 0.8981], ["O", 0.765, 0.6613, 0.8628], ["Al", 0.9536, 0.9906, 0.8032], ["Zr", 0.4937, 0.4738, 0.8058], ["O", 0.5394, 0.5378, 0.9608], ["Al", 0.5148, 0.8258, 0.7458], ["Al", 0.47, 0.0975, 0.678], ["O", 0.5333, 0.5375, 0.6591], ["Al", 0.4746, 0.6418, 0.9433], ["N", 0.7691, 0.9492, 0.8092], ["Al", 0.1639, 0.7009, 0.7659], ["Al", 0.8257, 0.0335, 0.8865], ["O", 0.9068, 0.3007, 0.8054], ["Al", 0.0061, 0.8505, 0.9471], ["O", 0.8398, 0.9882, 0.7077], ["Al", 0.8441, 0.4133, 0.8178], ["O", 0.2366, 0.0501, 0.751], ["O", 0.1457, 0.8017, 0.7318], ["O", 0.8482, 0.6665, 0.7477], ["O", 0.6657, 0.5436, 0.9092], ["O", 0.2282, 0.3307, 0.8594], ["Al", 0.6779, 0.1903, 0.8774], ["O", 0.9369, 0.9131, 0.7681], ["O", 0.0129, 0.8771, 0.9105], ["Zr", 0.883, 0.6846, 0.7941], ["O", 0.6328, 0.4042, 0.7378], ["Zr", 0.1153, 0.3459, 0.8171], ["Zr", 0.0297, 0.7013, 0.6966], ["Al", 0.1481, 0.4714, 0.9458], ["Al", 0.8167, 0.4815, 0.7465], ["Al", 0.4275, 0.2103, 0.9225], ["O", 0.5916, 0.7553, 0.863], ["O", 0.991, 0.46, 0.9591], ["O", 0.5221, 0.0168, 0.8666], ["Al", 0.8291, 0.3369, 0.679], ["O", 0.8674, 0.925, 0.8684], ["N", 0.7041, 0.3285, 0.846], ["Al", 0.6437, 0.9782, 0.9432], ["O", 0.3492, 0.8219, 0.7547], ["O", 0.4966, 0.7815, 0.706], ["Zr", 0.9797, 0.8134, 0.8711], ["Al", 0.9778, 0.1459, 0.9455], ["O", 0.9802, 0.6265, 0.8823], ["O", 0.7929, 0.4717, 0.7863], ["Al", 0.9751, 0.3161, 0.8861]]}, "definitions": "The barrier for holes is the channel's valence edge less the insulator's, and that for electrons is the insulator's conduction edge less the channel's. By our own rule, the glass's valence edge passes over one filled level for every 20 anions, which in oxides usually puts it 0.2 to 0.7 eV under the highest, and with nitrogen can put it further. Its conduction edge passes over up to as many empty levels that are spread over fewer than ten atoms.", "notes_on_the_results": {"known_limit": "Against 12 measured cases on GaN and SiC, ten of this method's conduction edges were within about 0.8 eV, as often high as low. MgO's was about 3 eV too low, and that of an oxide of Al and Ti 1.5 eV too high. So a change in the barrier for electrons between insulators was no better than predicting none. "}, "run_times": ["r²SCAN and HSE06 on the channel's crystal (4 atoms): 11 s on 16 vCPUs (Intel Xeon).", "melt, quench and vibrations of the glass with PET-MAD, 6 runs (116 atoms): 2,374 to 2,609 s each on 4 vCPUs (AMD EPYC).", "r²SCAN relaxation of the glass in the DFT code, 6 runs (116 atoms): 86 to 431 s each on 16 vCPUs (AMD EPYC, Intel Xeon).", "levels of the glass in the DFT code, once with HSE06 and twice with dielectric-dependent PBE0, 6 runs (116 atoms): 149 to 804 s each on 16 vCPUs (AMD EPYC, Intel Xeon).", "melt and quench of the insulator on the channel with PET-MAD, 10 runs (303 atoms): 665 to 1,702 s each on 16 vCPUs (AMD EPYC, Intel Xeon).", "r²SCAN relaxation of the stack in the DFT code, 10 runs (393 atoms): 339 to 525 s each on 16 vCPUs (AMD EPYC, Intel Xeon)."]}